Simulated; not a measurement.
{"formula": "CdP2", "space_group": "I4_122", "property": "phonon spectrum", "method": {"name": "harmonic phonons by finite displacements in r²SCAN", "program": "The DFT code for the forces and phonopy 4.13 for the interpolation, with our own scripts for the force constants and sums", "known_error": "In our tests of r²SCAN on insulators without moments, the highest optical frequency at Γ, without any longitudinal shift, was typically 1.3% from the measured one (91 crystals) and the entropy at 298 K 1.2% (62), with nine in ten within about 6 and 4%, but one soft polar mode was 30% too low."}, "notes": ["The force constants are from frozen waves at 8 distinct wavevectors, on a superlattice that is at least 15 Å across.", "The LO–TO splitting is from Born charges and ε∞ found by perturbation theory with r²SCAN.", "The sums over the modes are given whether or not the crystal survives to each temperature, and leave out anharmonicity and thermal expansion.", "An instability between the calculated wavevectors could be missed, as could a weak one to a uniform strain.", "The Debye temperature is that of a Debye spectrum with the same mean frequency, and can lie far from the usual one, which rests on the sound waves.", "The dispersion's lines are in the reciprocal axes of the conventional cell, and run from Γ up to the wave that doubles the primitive cell. A point with * is interpolated, which is least sure for the lowest branches, and can make a real mode imaginary. At ζ = 0 the longitudinal modes have their shift for that direction.", "Wavevectors q are in the reciprocal axes of the conventional cell. After ≡ comes the shortest equivalent one."], "values": {"has_imaginary_modes": false, "highest_frequency_cm-1": 454, "optical_frequencies_at_gamma_cm-1": [66, 66, 115, 135, 156, 156, 258, 273, 313, 329, 329, 398, 433, 433, 447], "frequencies_at_zone_boundary_cm-1": {"q = (0, 0, 1) ≡ (1, 0, 0)": [31, 63, 90, 95, 95, 131, 146, 156, 156, 205, 265, 318, 333, 333, 390, 428, 439, 439], "q = (1/2, 1/2, 0)": [48, 49, 56, 75, 95, 133, 136, 146, 166, 243, 263, 317, 324, 338, 394, 436, 436, 438], "q = (1/2, 0, 1/2)": [52, 55, 81, 86, 106, 114, 135, 144, 202, 221, 297, 313, 323, 328, 403, 405, 446, 453]}, "dispersion_cm-1": {"(ζ, 0, 0)": {"ζ = 0": [0, 0, 0, 66, 69, 115, 135, 156, 173, 258, 273, 313, 329, 334, 398, 433, 433, 447], "ζ = 1/4*": [29, 32, 39, 69, 73, 112, 134, 155, 172, 259, 267, 313, 330, 334, 397, 434, 434, 445], "ζ = 1/2*": [39, 57, 61, 83, 98, 105, 132, 153, 169, 248, 262, 313, 332, 334, 394, 434, 436, 440], "ζ = 3/4*": [36, 61, 83, 91, 98, 129, 131, 154, 164, 221, 264, 316, 333, 333, 391, 430, 438, 439], "ζ = 1": [31, 63, 90, 95, 95, 131, 146, 156, 156, 205, 265, 318, 333, 333, 390, 428, 439, 439]}, "(ζ, ζ, 0)": {"ζ = 0": [0, 0, 0, 66, 69, 115, 135, 156, 173, 258, 273, 313, 329, 334, 398, 433, 433, 447], "ζ = 1/8*": [10, 22, 34, 65, 73, 113, 135, 157, 171, 259, 270, 313, 330, 334, 398, 434, 434, 446], "ζ = 1/4*": [23, 43, 52, 63, 92, 108, 135, 161, 164, 258, 263, 313, 332, 333, 396, 434, 435, 443], "ζ = 3/8*": [37, 55, 56, 66, 101, 117, 136, 155, 165, 248, 262, 314, 328, 337, 395, 435, 436, 440], "ζ = 1/2": [48, 49, 56, 75, 95, 133, 136, 146, 166, 243, 263, 317, 324, 338, 394, 436, 436, 438]}, "(0, 0, ζ)": {"ζ = 0": [0, 0, 0, 66, 66, 115, 147, 156, 156, 258, 289, 313, 329, 329, 398, 433, 433, 447], "ζ = 1/4*": [47, 52, 72, 81, 88, 100, 131, 141, 172, 244, 293, 321, 321, 331, 396, 420, 443, 450], "ζ = 1/2*": [52, 56, 71, 93, 104, 118, 118, 157, 201, 217, 301, 310, 324, 325, 401, 406, 444, 454], "ζ = 3/4*": [40, 57, 72, 94, 104, 113, 137, 165, 179, 245, 254, 318, 327, 331, 395, 419, 436, 451], "ζ = 1": [31, 63, 90, 95, 95, 131, 146, 156, 156, 205, 265, 318, 333, 333, 390, 428, 439, 439]}}, "density_of_states": {"bin_width_cm-1": 25, "percent_of_modes": [0, 5, 10, 10, 7, 8, 6, 2, 2, 4, 4, 3, 8, 9, 0, 5, 5, 11, 2]}, "mean_frequency_cm-1": 229, "mean_frequency_by_element_cm-1": {"Cd": 95, "P": 296}, "debye_temperature_of_the_mean_frequency_K": 440, "widest_gap_cm-1": 52, "branch_groups": [{"branches": 14, "range_cm-1": [0, 338], "kinetic_energy_percent": {"P": 57, "Cd": 43}}, {"branches": 4, "range_cm-1": [390, 454], "kinetic_energy_percent": {"P": 100}}], "zero_point_energy_meV_per_atom": 42.6, "vibrational_free_energy_meV_per_atom": {"50 K": 42, "100 K": 38, "200 K": 21, "298 K": -6, "600 K": -128, "1000 K": -347}, "vibrational_entropy_J_per_K_mol_atoms": {"50 K": 4.1, "100 K": 10.7, "200 K": 21.8, "298 K": 30.0, "600 K": 46.3, "1000 K": 58.8}, "isochoric_heat_capacity_J_per_K_mol_atoms": {"50 K": 6.7, "100 K": 12.6, "200 K": 19.3, "298 K": 22.0, "600 K": 24.1, "1000 K": 24.6}, "isochoric_specific_heat_at_298_K_J_per_g_K": 0.378, "mean_on_site_force_constant_N_per_m": {"Cd": 79, "P": 186}, "rms_displacement_along_one_axis_at_298_K_Å": {"Cd": 0.119, "P": 0.091}, "rms_displacement_along_one_axis_at_0_K_Å": {"Cd": 0.045, "P": 0.049}, "rms_displacement_by_axis_at_298_K_Å": {"Cd": {"c": 0.097, "perpendicular to c": 0.129}, "P": {"c": 0.087, "perpendicular to c": 0.093}}}, "measured": ["Measured on CdP2 (P43212): heat capacity 68.19 J/(mol K), or 22.73 J/(K·mol of atoms) (300 K).", "Measured on CdP2 (P43212): heat capacity 68.19 J/(mol K) (300 K).", "Measured on CdP2 (P43212): highest zone-centre phonon 465.7 cm⁻¹ (single crystal, infrared reflectance)."], "structure": {"cell": {"a": 7.75, "c": 4.481}, "sites": [["Cd", "4a", 0, 0, 0], ["P", "8f", 0.4234, 0.25, 0.125]], "relaxed_in": "r²SCAN", "starting_structure": "a calculated one from the Alexandria database"}, "ground_state": {"method": "r²SCAN", "program": "dft", "energy_above_hull_meV_per_atom": 20, "magnetic_order": "none"}, "notes_on_the_results": {"notes": ["The optical frequencies at Γ are without the shift of the longitudinal modes, which takes none above the highest.", "The zone's boundary is listed only where a wave doubles the cell. The softest mode there has 93% of its kinetic energy on Cd, and moves the atoms mostly perpendicular to c. Cd moves furthest.", "The remaining notes are on the crystal's structure and ground state.", "The crystal lies 20 meV per atom above another structure of this formula, one from the Materials Project in space group P4_12_12.", "At its size, the gap in r²SCAN is typically 20 to 40% too narrow, by our tests, and can be under half the real one."]}, "run_times": {"this_property": ["r²SCAN single point, 24 runs: from 13 s (6 atoms, 192 k-points) to 40 s (12 atoms, 96 k-points) on 4 vCPUs (AMD EPYC), summing to 13 min.", "r²SCAN single point, 23 runs: from 12 s (18 atoms, 4×4×4 k-mesh) to 38 s (36 atoms, 32 k-points) on 16 vCPUs (AMD EPYC), summing to 11 min.", "r²SCAN DFPT permittivity and Born charges with their ground state (6 atoms, 108 k-points, 9×9×9 k-mesh for the density and further k-points of its own for the field's response): 62 s on 4 vCPUs (AMD EPYC).", "phonopy, phonon spectrum and thermal properties from given force constants (6 atoms): 2 s on 4 vCPUs (AMD EPYC).", "phonopy, phonon density of states from given force constants (6 atoms): 2 s on 4 vCPUs (AMD EPYC).", "phonopy, phonon dispersion from given force constants (6 atoms): 2 s on 4 vCPUs (AMD EPYC).", "Together these used 3.9 vCPU-hours."]}}